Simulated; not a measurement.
{"formula": "C20H22Cl2N2O6PdS2", "space_group": "P-1", "property": "effective masses", "method": {"name": "r²SCAN+rVV10 without spin–orbit coupling or phonons, as the bare bands' conductivity masses, averaged over each edge's carriers at 300 K", "program": "The DFT code and BoltzTraP2 26.3.1"}, "notes": ["A carrier's mass is the harmonic mean over directions.", "The distance to the next band is the least at one k-point, among the states within 0.1 eV of the edge.", "A density-of-states mass gives the effective density of states at 300 K, and can lie under the conductivity mass where a band isn't parabolic.", "Values are capped at 50 mₑ. A heavier mass is only rough, and the interpolation's noise can make it far too light.", "Coordinates of k are in the reciprocal axes of the conventional cell."], "caution": "Some of these results are doubtful; see the notes after them.", "structure": {"cell": {"a": 7.11, "b": 7.35, "c": 11.273, "alpha": 96.18, "beta": 102.74, "gamma": 90.2}, "sites": [["N", "2i", 0.2575, 0.2835, 0.5258], ["H", "2i", 0.0258, 0.8857, 0.777], ["H", "2i", 0.0836, 0.5404, 0.3209], ["H", "2i", 0.1386, 0.3593, 0.7465], ["H", "2i", 0.1383, 0.5709, 0.6773], ["H", "2i", 0.1811, 0.8477, 0.2101], ["H", "2i", 0.1815, 0.9326, 0.533], ["H", "2i", 0.3342, 0.7354, 0.0208], ["H", "2i", 0.3515, 0.774, 0.8701], ["H", "2i", 0.3922, 0.5507, 0.9192], ["H", "2i", 0.4013, 0.631, 0.3247], ["H", "2i", 0.4035, 0.7153, 0.6468], ["Pd", "1a", 0, 0, 0], ["C", "2i", 0.048, 0.1824, 0.1641], ["C", "2i", 0.0655, 0.4867, 0.728], ["C", "2i", 0.254, 0.2222, 0.2125], ["C", "2i", 0.3111, 0.6753, 0.926], ["C", "2i", 0.3203, 0.8959, 0.2665], ["C", "2i", 0.3199, 0.9784, 0.59], ["C", "2i", 0.3776, 0.08, 0.2743], ["C", "2i", 0.3818, 0.1595, 0.5985], ["C", "2i", 0.4411, 0.7744, 0.3301], ["C", "2i", 0.4423, 0.8592, 0.6541], ["O", "2i", 0.0961, 0.2262, 0.4697], ["O", "2i", 0.3198, 0.4382, 0.5227], ["O", "2i", 0.3285, 0.3715, 0.2059], ["S", "2i", 0.0615, 0.6083, 0.8745], ["Cl", "2i", 0.2245, 0.158, 0.9251]], "relaxed_in": "r²SCAN+rVV10", "starting_structure": "a measured one from the Crystallography Open Database"}, "values": {"electron_mass_mₑ": 7.7, "electron_masses_by_direction_mₑ": {"at 15° from the normal to the bc plane": 3.8, "at 22° from b": 13, "at 20° from the normal to the ab plane": 23}, "electron_density_of_states_mass_mₑ": 8.7, "effective_density_of_conduction_states_at_300_K_per_cm3": 6.4e+20, "conduction_bottom_at": "near k = (0.42, 0.33, −0.25)", "distance_to_the_next_conduction_band_eV": 0.01, "hole_mass_mₑ": 27, "hole_masses_by_direction_mₑ": {"along a": 9.1, "along b": "over 50", "normal to the ab plane": "over 50"}, "hole_density_of_states_mass_mₑ": 15, "effective_density_of_valence_states_at_300_K_per_cm3": 1.4e+21, "valence_top_at": "zone-boundary point k = (0.5, 0, −0.5)", "distance_to_the_next_valence_band_eV": 0.24}, "ground_state": {"method": "r²SCAN+rVV10", "program": "dft", "energy_above_hull_meV_per_atom": 374, "magnetic_order": "none"}, "notes_on_the_results": {"notes": ["The valence band comes within 0.02 eV of its top at a point near k = (0.42, 0.33, −0.25) too.", "Holes, whose edge lies at the zone-boundary point k = (0.5, 0, −0.5): 9.05 mₑ along a, 1500 along b and 54000 normal to the ab plane, with a harmonic mean of 27.0. Their band comes within 0.02 eV of that edge at a point near k = (0.42, 0.33, −0.25), where the gap counts as direct. Their density-of-states mass, with all bands and valleys, is 14.6 mₑ. At the edge's own wavevector, the next band lies 0.32 eV lower. Among the states within 0.1 eV of the edge, that vertical distance falls to about 0.24 eV.", "The gap of these bands, 1.39 eV, is well under HSE06's with spin–orbit coupling, 2.51, so their edges may be other states than the real ones, or have other shapes.", "The remaining notes are on the crystal's structure and ground state.", "In our tests on crystals of molecules, so narrow a gap in r²SCAN+rVV10 was typically 25 to 40% narrower than HSE06's."], "on_the_method": {"known_error": "We have no test on crystals of molecules or on bands as narrow as its electrons' and holes', whose masses depend strongly on the functional, and whose real carriers often hop as small polarons."}}, "run_times": {"this_property": ["r²SCAN+rVV10 single point with band energies, 6 runs (55 atoms, 18 k-points): from 9 s (bands at 2 k-points) to 53 s (bands at 320 k-points) on 16 vCPUs, summing to 3.4 min.", "BoltzTraP2, band interpolation and Boltzmann transport (55 atoms, 6 bands, 488 irreducible k-points): 4 s on 4 vCPUs (AMD EPYC).", "Together these used 55 vCPU-minutes."]}}